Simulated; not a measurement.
{"series": "Ions by the loss of Cl from SbHₙCl, in the gas", "what_changes": "the number of H ligands, n", "about": "These values are gathered from the members' own records, and the series may have further members that aren't given here. A pair of members is compared in the methods that have both. The methods disagree on it if two put it in opposite orders, each by more than any stated margin, and it's otherwise too close to tell if one is within that margin. Signs are counted likewise. A percentage is null where the mean size is within the margin. Agreement between methods doesn't show that they're right.", "quantities": [{"quantity": "the threshold at 0 K of dissociative attachment, with the electron on what is lost, in eV", "methods_and_checks": ["A threshold is the least energy that an electron has to bring for the parts at rest, with no barrier or resonance calculated, and a negative one means that the step gives out energy. Single points in PySCF, in a triple-zeta basis with diffuse functions (quadruple zeta for CCSD(T)), on ωB97X-D3(BJ) structures, with a shared spin–orbit shift and, unless the value is vertical, zero-point energy. A member may never have been made. Each ion has the lowest form that any start reached. Other isomers weren't searched for, and may lie lower. Thresholds of attachment aren't checked against measurements."], "members": [{"member": "e⁻ + SbCl → Sb + Cl⁻", "ωB97M-V": -0.43, "PBE0-D3(BJ)": -0.34, "r²SCAN-D4": -0.35, "B2GP-PLYP-D3(BJ)": -0.43, "CCSD(T)": -0.54}, {"member": "e⁻ + SbHCl → SbH + Cl⁻", "ωB97M-V": -0.43, "PBE0-D3(BJ)": -0.35, "r²SCAN-D4": -0.4, "B2GP-PLYP-D3(BJ)": -0.42, "CCSD(T)": -0.47}, {"member": "e⁻ + SbH2Cl → SbH2 + Cl⁻", "ωB97M-V": -0.38, "PBE0-D3(BJ)": -0.31, "r²SCAN-D4": -0.37, "B2GP-PLYP-D3(BJ)": -0.35, "CCSD(T)": -0.35}], "agreement": {"margin": 0.05, "all methods": {"on_each_member's_sign": {"agree": 3, "disagree": 0}, "on_each_pair's_order": {"agree": 0, "disagree": 0, "too_close_to_tell": 3}}, "PBE0-D3(BJ) against ωB97M-V": {"on_each_member's_sign": {"agree": 3, "disagree": 0}, "on_each_pair's_order": {"agree": 0, "disagree": 0, "too_close_to_tell": 3}, "mean_difference": 0.08, "mean_absolute_difference_as_percent_of_the_mean_size": 19.4, "mean_absolute_difference_in_changes_between_members_as_percent_of_their_mean_size": null}, "r²SCAN-D4 against ωB97M-V": {"on_each_member's_sign": {"agree": 3, "disagree": 0}, "on_each_pair's_order": {"agree": 0, "disagree": 0, "too_close_to_tell": 3}, "mean_difference": 0.04, "mean_absolute_difference_as_percent_of_the_mean_size": 9.7, "mean_absolute_difference_in_changes_between_members_as_percent_of_their_mean_size": null}, "B2GP-PLYP-D3(BJ) against ωB97M-V": {"on_each_member's_sign": {"agree": 3, "disagree": 0}, "on_each_pair's_order": {"agree": 0, "disagree": 0, "too_close_to_tell": 3}, "mean_difference": 0.0133, "mean_absolute_difference_as_percent_of_the_mean_size": 3.2, "mean_absolute_difference_in_changes_between_members_as_percent_of_their_mean_size": null}, "CCSD(T) against ωB97M-V": {"on_each_member's_sign": {"agree": 3, "disagree": 0}, "on_each_pair's_order": {"agree": 0, "disagree": 0, "too_close_to_tell": 3}, "mean_difference": -0.04, "mean_absolute_difference_as_percent_of_the_mean_size": 14.5, "mean_absolute_difference_in_changes_between_members_as_percent_of_their_mean_size": null}}}, {"quantity": "the threshold at 0 K of dissociative ionisation, in eV", "methods_and_checks": ["A threshold is the least energy that an electron has to bring for the parts at rest, with no barrier or resonance calculated, and a negative one means that the step gives out energy. Single points in PySCF, in a triple-zeta basis with diffuse functions (quadruple zeta for CCSD(T)), on ωB97X-D3(BJ) structures, with a shared spin–orbit shift and, unless the value is vertical, zero-point energy. A member may never have been made. Each ion has the lowest form that any start reached. Other isomers weren't searched for, and may lie lower. The check that follows covers only the members that are marked as within it. On 16 measured thresholds of dissociative ionisation (of halomethanes, three hydrides and three carbonyls), ωB97M-V is off by a mean of 0.25 eV (2.1%), which passes the limit of 3% that was set beforehand, as do its trends."], "members": [{"member": "e⁻ + SbCl → Sb⁺ + Cl + 2 e⁻", "note": "One determinant may give only part of the spin–orbit lowering of the free Sb⁺, so thresholds that produce it may be too high.", "ωB97M-V": 11.74, "PBE0-D3(BJ)": 11.92, "r²SCAN-D4": 12.09, "B2GP-PLYP-D3(BJ)": 11.68, "CCSD(T)": 11.69}, {"member": "e⁻ + SbHCl → SbH⁺ + Cl + 2 e⁻", "ωB97M-V": 11.74, "PBE0-D3(BJ)": 11.88, "r²SCAN-D4": 12.02, "B2GP-PLYP-D3(BJ)": 11.67, "CCSD(T)": 11.68}, {"member": "e⁻ + SbH2Cl → SbH2⁺ + Cl + 2 e⁻", "ωB97M-V": 11.83, "PBE0-D3(BJ)": 11.94, "r²SCAN-D4": 12.07, "B2GP-PLYP-D3(BJ)": 11.77, "CCSD(T)": 11.77}], "agreement": {"margin": 0.05, "all methods": {"on_each_member's_sign": {"agree": 3, "disagree": 0}, "on_each_pair's_order": {"agree": 0, "disagree": 0, "too_close_to_tell": 3}}, "PBE0-D3(BJ) against ωB97M-V": {"on_each_member's_sign": {"agree": 3, "disagree": 0}, "on_each_pair's_order": {"agree": 1, "disagree": 0, "too_close_to_tell": 2}, "mean_difference": 0.143, "mean_absolute_difference_as_percent_of_the_mean_size": 1.2, "mean_absolute_difference_in_changes_between_members_as_percent_of_their_mean_size": 77.8}, "r²SCAN-D4 against ωB97M-V": {"on_each_member's_sign": {"agree": 3, "disagree": 0}, "on_each_pair's_order": {"agree": 0, "disagree": 0, "too_close_to_tell": 3}, "mean_difference": 0.29, "mean_absolute_difference_as_percent_of_the_mean_size": 2.5, "mean_absolute_difference_in_changes_between_members_as_percent_of_their_mean_size": 122.2}, "B2GP-PLYP-D3(BJ) against ωB97M-V": {"on_each_member's_sign": {"agree": 3, "disagree": 0}, "on_each_pair's_order": {"agree": 2, "disagree": 0, "too_close_to_tell": 1}, "mean_difference": -0.0633, "mean_absolute_difference_as_percent_of_the_mean_size": 0.5, "mean_absolute_difference_in_changes_between_members_as_percent_of_their_mean_size": 11.1}, "CCSD(T) against ωB97M-V": {"on_each_member's_sign": {"agree": 3, "disagree": 0}, "on_each_pair's_order": {"agree": 2, "disagree": 0, "too_close_to_tell": 1}, "mean_difference": -0.0567, "mean_absolute_difference_as_percent_of_the_mean_size": 0.5, "mean_absolute_difference_in_changes_between_members_as_percent_of_their_mean_size": 11.1}}}, {"quantity": "the threshold at 0 K of dissociative attachment, with the electron on what remains, in eV", "methods_and_checks": ["A threshold is the least energy that an electron has to bring for the parts at rest, with no barrier or resonance calculated, and a negative one means that the step gives out energy. Single points in PySCF, in a triple-zeta basis with diffuse functions (quadruple zeta for CCSD(T)), on ωB97X-D3(BJ) structures, with a shared spin–orbit shift and, unless the value is vertical, zero-point energy. A member may never have been made. Each ion has the lowest form that any start reached. Other isomers weren't searched for, and may lie lower. Thresholds of attachment aren't checked against measurements."], "members": [{"member": "e⁻ + SbCl → Sb⁻ + Cl", "ωB97M-V": 2.09, "PBE0-D3(BJ)": 2.13, "r²SCAN-D4": 2.14, "B2GP-PLYP-D3(BJ)": 2.11, "CCSD(T)": 2.0}, {"member": "e⁻ + SbHCl → SbH⁻ + Cl", "ωB97M-V": 1.9, "PBE0-D3(BJ)": 1.93, "r²SCAN-D4": 1.95, "B2GP-PLYP-D3(BJ)": 1.92, "CCSD(T)": 1.83}, {"member": "e⁻ + SbH2Cl → SbH2⁻ + Cl", "ωB97M-V": 1.88, "PBE0-D3(BJ)": 1.91, "r²SCAN-D4": 1.92, "B2GP-PLYP-D3(BJ)": 1.92, "CCSD(T)": 1.84}], "agreement": {"margin": 0.05, "all methods": {"on_each_member's_sign": {"agree": 3, "disagree": 0}, "on_each_pair's_order": {"agree": 2, "disagree": 0, "too_close_to_tell": 1}}, "PBE0-D3(BJ) against ωB97M-V": {"on_each_member's_sign": {"agree": 3, "disagree": 0}, "on_each_pair's_order": {"agree": 2, "disagree": 0, "too_close_to_tell": 1}, "mean_difference": 0.0333, "mean_absolute_difference_as_percent_of_the_mean_size": 1.7, "mean_absolute_difference_in_changes_between_members_as_percent_of_their_mean_size": 4.8}, "r²SCAN-D4 against ωB97M-V": {"on_each_member's_sign": {"agree": 3, "disagree": 0}, "on_each_pair's_order": {"agree": 2, "disagree": 0, "too_close_to_tell": 1}, "mean_difference": 0.0467, "mean_absolute_difference_as_percent_of_the_mean_size": 2.4, "mean_absolute_difference_in_changes_between_members_as_percent_of_their_mean_size": 4.8}, "B2GP-PLYP-D3(BJ) against ωB97M-V": {"on_each_member's_sign": {"agree": 3, "disagree": 0}, "on_each_pair's_order": {"agree": 2, "disagree": 0, "too_close_to_tell": 1}, "mean_difference": 0.0267, "mean_absolute_difference_as_percent_of_the_mean_size": 1.4, "mean_absolute_difference_in_changes_between_members_as_percent_of_their_mean_size": 9.5}, "CCSD(T) against ωB97M-V": {"on_each_member's_sign": {"agree": 3, "disagree": 0}, "on_each_pair's_order": {"agree": 2, "disagree": 0, "too_close_to_tell": 1}, "mean_difference": -0.0667, "mean_absolute_difference_as_percent_of_the_mean_size": 3.4, "mean_absolute_difference_in_changes_between_members_as_percent_of_their_mean_size": 23.8}}}]}